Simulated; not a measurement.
{"property": "capture of carriers at a defect's level", "host": "wurtzite AlN", "formula": "AlN", "space_group": "P6_3mc", "defect": "Li on a site of Al", "symbol": "Li_Al", "level": "(0/-1)", "series": ["Capture at the levels of Li_Al in wurtzite AlN", "Capture at the (0/-1) level of Li_Al in wurtzite AlN, alone and with a neighbouring defect", "Capture at the (0/-1) level of defects on a site of Al in wurtzite AlN", "Capture at the (0/-1) level of Li on a cation's site, in several hosts"], "method": "Every value is calculated by DFT, and not measured, in our plane-wave PAW DFT code. Each is under its method's name: the screened hybrid HSE06; DD-r²SCAN, which is r²SCAN with a share of 1/ε∞ = 0.236 of unscreened exact exchange; the middle-range hybrid HISS; or plain r²SCAN, whose gap is too narrow. The cell has 160 sites, on r²SCAN's lattice, with one mean-value k-point and smooth cutoffs centred on 480 eV (HSE06 and HISS) and 510 eV (DD-r²SCAN and r²SCAN). Each charge's start came from a search of many sites, shapes and spins in r²SCAN and HSE06, on an earlier build. HSE06 relaxed those starts. To find two states that a downhill path joins, one charge's structure is then given the other charge and relaxed. Each method relaxed both states at those spins, and followed each along the line through the minima, with closed shells kept unpolarised. Lower electronic states were searched for at both minima's structures, and not at the other points. The points take a looser SCF tolerance than the default, which moved a test's energy by under 0.2 meV. Where the carrier leaves its orbital on the defect, the difference of the two curves is extended as a straight line. Levels have Kumagai and Oba's correction (Phys. Rev. B 89, 195205), and count from that method's own band edges. The ions beyond the cell are added, as a second vibration that a point charge displaces, to the relaxation energies, Huang–Rhys factors, light, barriers and cross-sections. Cross-sections follow Alkauskas, Yan and Van de Walle (Phys. Rev. B 90, 075202), on each method's anharmonic curves. All take HSE06's electron–phonon coupling with the bands within 26 meV of the edge, uncorrected for the cell's charge, and a point charge's Sommerfeld factor at HSE06's harmonic mean mass. That analysis is by our own code. There is no spin–orbit coupling, dispersion term, vibrational entropy or narrowing of the gap by vibrations.", "lab_check": {"result": "This kind missed most of the marks that were set before it was compared with measurements. Only its levels passed. The figures are HSE06's, mostly for Si, Ge and GaN, and no gate oxide or silicon nitride was checked.", "levels": "Passed in HSE06 and DD-r²SCAN, and missed in the other two. 55 of 57 were found, and missed by 0.13 eV on average (10% of the gap), and by up to 0.67. DD-r²SCAN's missed by 0.13, HISS's by 0.18 and r²SCAN's by 0.28. Differences within a host missed by 0.14 eV, which is 90% of their mean size, though those over 0.2 eV had the right sign in 93% of pairs. The only three in oxides (Ga₂O₃ and ZnO) were all about 0.4 eV too shallow (34 to 71% of their depth). HSE06's gaps of GaN and AlN are 8% too narrow, and the other hybrids' 5 to 16% too wide. Oxides' gaps may be further off.", "relaxation_energies": "Missed. 20 were too large by 0.17 eV on average (53% of the measured mean), as an offset and not a factor, and the other hybrids' were larger still. In GaN about 0.07 eV of that comes from how the measured ones are defined. Changes within a host were good to 28%, and those over 0.1 eV had the right sign in 96% of pairs. Ten phonon energies were 37% too low, largely as they leave out the ions beyond the cell.", "light": "Missed. All 16 energies were too low, by 0.45 eV on average (17%; DD-r²SCAN's missed by 12% and HISS's by 11%) and by up to 1.3 in ZnO, though changes over 0.2 eV within a host all had the right sign. Ten widths in GaN were within 11% on average, but their order was unreliable.", "cross_sections": "Missed badly. 30 of 44 got a value. The 16 that release under three times their relaxation energy were off by a median factor of 10, and by up to 10⁵. The other 14 were off by a median factor of about 6,000, and by up to 10¹⁰ or more, nearly all too low, as were all 7 at attractive centres.", "barriers": "Missed. The cross-sections' own had a value for only 11, which missed by 0.02 eV on average, or as much as their size. Of the 16 classical barriers on the curves, 8 were under 0.1 eV, and the rest were 0.12 to 2.3 eV. So a high barrier or a small cross-section here doesn't show that the real capture is slow."}, "known_error": "A random sample, of 69 levels of 25 defects, was repeated in HSE06 in a cell about twice as large, at one k-point. In gaps over 2 eV the levels moved by 0.3% of the gap on average, the relaxation energies by 1.5% of their mean and the barriers by 5% of theirs. In narrower gaps those were 1.3%, 7% and 27%, the last mostly in a few cases. Cross-sections typically moved under twofold, but at worst by over 10⁵ (in Ge). By the later, fuller set of those repeats, about one in nine distances between the minima, and one in seven Huang–Rhys factors, moved by 10% or more. Searching 26 crossings in all coordinates changed their barriers by about 20% of their mean, and lowered 5 by over 0.1 eV. In a small cell, VASP's HSE06 repeated 172 sums of the two relaxation energies to 0.3% of their mean in the wider gaps, and to 0.5% in the narrower. In one more it ended in another electronic state, and was 55% higher. A barrier that rests on an extended curve is rough. Searching 61 defects again, with three times the random moves, found a lower state at 7 of their 183 stable charges (4%).", "definitions": "Q is the mass-weighted distance along the straight line from the higher charge's minimum (x = 0) to the lower's (x = 1). A charge's relaxation energy is its energy at the other's structure above its own minimum. Its phonon energy is from the cell's curvature along Q about that minimum, and its Huang–Rhys factor counts the phonons in its relaxation. A barrier on the curves is the least classical energy at which the two states meet, with the carrier at its band's edge. Tunnelling or a crossing off the line can make a real activation energy far lower, and a repulsive centre's field adds to it. Marcus's is (released − λ)²/4λ, for the mean relaxation energy λ, where the two are within twofold. A capture is inverted if it releases more than the final charge's relaxation energy. Light's energies are vertical ones, between the level and that band's edge. They're given where they lie in the gap and both charges keep the carrier on the defect, and don't show that it glows. A width is at half height, for a Gaussian. It takes one vibration along the line for all those in the cell, and so is narrower than they would give wherever soft and stiff ones both take part. A cross-section is for direct capture by many phonons alone, into one final structure, and is the coefficient over √(3kT/m), with the density-of-states mass. It leaves out capture through excited or hydrogen-like states, other vibrations, Auger capture and light, so a real one can be far larger. The carrier is taken to be in its band, though many oxides trap holes by themselves. A host's atom between the sites, with an empty site beside it, has sometimes just swung aside by about 1 Å, with its bonds whole. A small v is a vacancy.", "notes_with_values_in_HSE06_unless_they_name_another_method": ["Some of these results are doubtful; see the notes after them."], "band_gap_eV": {"HSE06": 5.59, "DD-r²SCAN": 6.65, "HISS": 6.62, "r²SCAN": 4.91}, "level_above_valence_band_eV": {"HSE06": 1.09, "DD-r²SCAN": 1.63, "HISS": 1.56, "r²SCAN": 0.65}, "distance_between_the_minima_u½Å": {"HSE06": 1.22, "DD-r²SCAN": 1.27, "HISS": 1.31, "r²SCAN": 1.01}, "longest_move_of_an_atom_Å": {"HSE06": 0.14, "DD-r²SCAN": 0.14, "HISS": 0.15, "r²SCAN": 0.13}, "part_of_each_relaxation_energy_from_ions_beyond_the_cell_eV": 0.2, "states": [{"charge": 0, "net_spin_μB": 2, "structure_in_HSE06": "One Li lies on a 4-fold site of Al, with 4 N at 1.90 to 2.29 Å.", "relaxation_energy_eV": {"HSE06": 0.66, "DD-r²SCAN": 0.82, "HISS": 0.93, "r²SCAN": 0.45}, "phonon_energy_meV": {"HSE06": 55, "DD-r²SCAN": 58, "HISS": 59, "r²SCAN": 50}, "Huang_Rhys_factor": {"HSE06": 10.0, "DD-r²SCAN": 13.0, "HISS": 14.0, "r²SCAN": 6.8}}, {"charge": -1, "net_spin_μB": 1, "structure_in_HSE06": "One Li lies on a 4-fold site of Al, with 4 N at 1.95 to 2.37 Å.", "relaxation_energy_eV": {"HSE06": 0.73, "DD-r²SCAN": 0.89, "HISS": 0.99, "r²SCAN": 0.51}, "phonon_energy_meV": {"HSE06": 62, "DD-r²SCAN": 64, "HISS": 66, "r²SCAN": 60}, "Huang_Rhys_factor": {"HSE06": 10.0, "DD-r²SCAN": 13.0, "HISS": 14.0, "r²SCAN": 6.9}}], "electron_capture": {"reaction": "Li_Al(0) + e⁻ → Li_Al(-1)", "centre": "neutral", "energy_released_eV": {"HSE06": 4.5, "DD-r²SCAN": 5.02, "HISS": 5.06, "r²SCAN": 4.25}, "barrier_rests_on_an_extended_curve_in": "HSE06, DD-r²SCAN, HISS and r²SCAN", "barrier_on_the_curves_eV": {"HSE06": "over 2.5", "DD-r²SCAN": "over 2.5", "HISS": "over 2.5", "r²SCAN": "over 2.5"}, "Marcus's_barrier_eV": {"HSE06": "over 2.5", "DD-r²SCAN": "over 2.5", "HISS": "over 2.5", "r²SCAN": "over 2.5"}, "emitted_light_eV": {"HSE06": 3.77, "DD-r²SCAN": 4.13, "HISS": 4.07, "r²SCAN": 3.75}, "its_width_at_0_K_eV": {"DD-r²SCAN": 0.53, "HISS": 0.6, "r²SCAN": 0.42}, "absorbed_light_that_frees_the_carrier_eV": {"HSE06": 5.17, "DD-r²SCAN": 5.84, "HISS": 5.99, "r²SCAN": 4.71}, "doubts_on_the_cross_section": "In HSE06 the capture releases over three times its relaxation energy, where one vibration gives far too little, and other routes usually take over. The coupling along the line is very weak, as it is where symmetry forbids it, so other vibrations, or a band just past the edge, may carry the capture. The coupling was taken at a minimum beyond the stretch over which the curves follow one orbital, so it may be another orbital's.", "direct_multiphonon_cross_section_at_300_K_cm²": {"HSE06": "under 1e-24", "DD-r²SCAN": "under 1e-24", "HISS": "under 1e-24", "r²SCAN": "under 1e-24"}, "in_HSE06": {"coupling_eV_per_u½Å": 0.0017, "coupling_taken_at": "Li_Al(-1)", "Sommerfeld_factor_at_300_K": 1.0}}, "hole_capture": {"reaction": "Li_Al(-1) + h⁺ → Li_Al(0)", "centre": "attractive", "energy_released_eV": {"HSE06": 1.09, "DD-r²SCAN": 1.63, "HISS": 1.56, "r²SCAN": 0.65}, "barrier_rests_on_an_extended_curve_in": "HSE06, DD-r²SCAN, HISS and r²SCAN", "barrier_on_the_curves_eV": {"HSE06": 0.07, "r²SCAN": 0.02}, "Marcus's_barrier_eV": {"HSE06": 0.06, "DD-r²SCAN": 0.17, "HISS": 0.09, "r²SCAN": 0.02}, "emitted_light_eV": {"HSE06": 0.42, "DD-r²SCAN": 0.81, "HISS": 0.63, "r²SCAN": 0.2}, "its_width_at_0_K_eV": {"DD-r²SCAN": 0.51}, "absorbed_light_that_frees_the_carrier_eV": {"HSE06": 1.82, "DD-r²SCAN": 2.52, "HISS": 2.55, "r²SCAN": 1.16}, "doubts_on_the_cross_section": "The coupling was taken at a minimum beyond the stretch over which the curves follow one orbital, so it may be another orbital's.", "direct_multiphonon_cross_section_at_300_K_cm²": {"HSE06": 1.3e-14, "DD-r²SCAN": 5.2e-16, "HISS": 4.4e-15, "r²SCAN": 2.2e-14}, "its_range_among_the_hybrids_in_decades": 1.4, "in_HSE06": {"coupling_eV_per_u½Å": 0.024, "coupling_taken_at": "Li_Al(0)", "Sommerfeld_factor_at_300_K": 16.0, "coefficient_at_300_K_cm³_per_s": 1.2e-07, "cross_section_cm²": {"150 K": 2.4e-14, "450 K": 9.9e-15}, "its_activation_energy_near_300_K_eV": -0.02}}, "agreement_between_methods": {"the_level_lies": {"in the gap's lower half": "HSE06, DD-r²SCAN, HISS and r²SCAN"}, "the_lower_barrier_on_the_curves_is": {"the hole's": "HSE06, DD-r²SCAN, HISS and r²SCAN"}, "the_electron's_capture_is": {"inverted": "HSE06, DD-r²SCAN, HISS and r²SCAN"}, "the_hole's_capture_is": {"inverted": "HSE06, DD-r²SCAN, HISS and r²SCAN"}, "range_of_λ_among_the_hybrids_as_percent_of_its_mean": 31}, "atoms_in_HSE06": {"orbital_that_takes_the_carrier": "By Löwdin's projections at x = 0.5 and one k-point, which can make like atoms differ, it has 56% on N3 (mostly p), 8% on N2 (mostly p) and 6% on N1 (mostly p), and 3% on the half of the atoms that is furthest from the defect.", "bonds_and_near_distances_that_change_most_Å_from_0_to_-1": ["N3–Li1 2.203 → 1.949", "N4–Li1 2.293 → 2.375", "N3–Al2 1.890 → 1.820", "Al3–N3 1.891 → 1.820", "Al1–N3 1.915 → 1.846", "N1–Li1 1.895 → 1.953"], "columns": "atom | place at x = 0, in Å from the defect's middle | move to x = 1, in Å | moments at x = 0 and 1, in μB | Bader charges likewise", "nearest_atoms": ["Li1 | 0.00 0.00 0.00 | -0.10 -0.06 -0.07 | 0.04 0.01 | 0.87 0.87", "N1 | -0.12 1.84 -0.43 | 0.02 0.01 0.00 | 0.07 0.03 | -2.40 -2.43", "N2 | 1.54 -1.03 -0.43 | 0.02 0.01 0.00 | 0.08 0.03 | -2.39 -2.43", "N3 | -1.86 -1.08 -0.49 | 0.10 0.05 0.07 | 0.67 0.03 | -1.82 -2.43", "N4 | -0.11 -0.07 2.29 | 0.00 0.00 0.02 | 0.64 0.65 | -1.85 -1.84", "Al1 | -1.66 -0.96 -2.40 | 0.00 0.00 0.13 | 0.03 0.00 | 2.48 2.48", "Al2 | -3.26 -0.01 0.19 | 0.06 -0.06 -0.03 | 0.03 0.00 | 2.48 2.48", "Al3 | -1.65 -2.83 0.19 | -0.02 0.08 -0.03 | 0.03 0.00 | 2.48 2.48", "N5 | -4.77 -0.96 -0.42 | -0.02 0.00 0.01 | 0.04 0.00 | -2.45 -2.49"]}, "curves_in_HSE06": {"columns": "x | Q in u½Å | the cell's energy in eV above its own minimum, of Li_Al(0) | of Li_Al(-1). Brackets mark a point that the curve leaves out, as one charge's electrons are changing their state there or before it, and a dash one that wasn't obtained.", "points": ["-2.25 | -2.75 | 2.583 | –", "-1.63 | -2.00 | 1.390 | –", "-1.06 | -1.30 | 0.596 | (1.363)", "-0.52 | -0.63 | 0.143 | (0.858)", "0.00 | 0.00 | 0.000 | (0.531)", "0.25 | 0.31 | 0.033 | 0.338", "0.50 | 0.61 | 0.130 | 0.161", "0.75 | 0.92 | 0.282 | 0.042", "1.00 | 1.22 | (0.465) | 0.000", "1.46 | 1.79 | (0.685) | 0.157", "1.89 | 2.31 | – | 0.620", "2.31 | 2.83 | – | 1.424", "2.73 | 3.34 | – | 2.632"]}, "host_crystal": {"primitive_cell_Å": ["3.1071 0.0000 0.0000", "-1.5536 2.6908 0.0000", "0.0000 0.0000 4.9789"], "supercell_matrix": [[-4, 0, 0], [1, -2, 2], [2, 5, 0]], "nearest_image_Å": 12.4, "means_over_directions_in_r²SCAN": {"optical_permittivity": 4.24, "static_permittivity": 8.23, "mean_longitudinal_optical_phonon_meV": 113}, "masses_of_one_band_and_valley_in_HSE06": {"electron": {"density_of_states": 0.3, "harmonic_mean": 0.3}, "hole": {"density_of_states": 1.6, "harmonic_mean": 0.64}}}, "notes_on_the_results": {"notes_with_values_in_HSE06_unless_they_name_another_method": ["In HSE06 and r²SCAN the carrier changes its orbital on the defect between the minima. The curves keep to one orbital, so barriers beyond that change are less sure.", "In r²SCAN the carrier moves to other atoms on the way to the conduction band, and the curves follow it. Its first orbital might give a lower barrier."]}, "run_times": ["HSE06 relaxation and search for lower electronic states in our DFT code, 3 runs (160 atoms): 16 to 22 s each on one H100.", "HSE06 in our DFT code: both charges' relaxations, the points of both curves, and the searches for lower electronic states (160 atoms): 159 s on one H100.", "HSE06 relaxation of the perfect supercell, and band edges in the primitive cell, in our DFT code (160 atoms): 16 s on one H200.", "HSE06 electron–phonon couplings with the band edges in our DFT code (160 atoms): 113 s on one H100.", "DD-r²SCAN in our DFT code: both charges' relaxations, the points of both curves, and the searches for lower electronic states (160 atoms): 168 s on one H100.", "DD-r²SCAN relaxation of the perfect supercell, and band edges in the primitive cell, in our DFT code (160 atoms): 17 s on one H200.", "HISS in our DFT code: both charges' relaxations, the points of both curves, and the searches for lower electronic states (160 atoms): 219 s on one H100.", "HISS relaxation of the perfect supercell, and band edges in the primitive cell, in our DFT code (160 atoms): 34 s on one H200.", "r²SCAN in our DFT code: both charges' relaxations, the points of both curves, and the searches for lower electronic states (160 atoms): 556 s on 32 vCPUs (AMD EPYC 9755).", "r²SCAN relaxation of the perfect supercell, and band edges in the primitive cell, in our DFT code (160 atoms): 12 s on one H200."]}